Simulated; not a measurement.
{"formula": "AlAs", "space_group": "F-43m", "property": "a dopant's or impurity's charge states, levels and formation energy", "of": {"defect": "H on As's site"}, "series": ["Guests on As's site in AlAs (F-43m)", "H on As's site in different crystals"], "results": {"r²SCAN": {"method": {"name": "r²SCAN supercell at one k-point, searched from several starting structures in PBEsol, corrected for its size, and set against HSE06's band edges, with the energies of the states that are stable or nearly so from a larger supercell of 128 atoms", "program": "VASP 6.6.1 for the supercells and the alignment of the band edges, and our DFT code for the host's permittivities, gap in HSE06 and competing phases, with our own scripts for the search, the relaxations and the size correction", "known_error": "As it's run here, against 16 measured levels of s and p elements on a site (12 in Si or Ge), this method was 0.09 eV off on average, or 7% of the gap (34% at worst), where guessing mid-gap is 31% off. That passed our mark. It gave no value for 2 more. The tests of the method as it's run here weren't blind: the calculation, and our rules for which values count, were refined after results on those cases had been seen, though nothing was fitted to them. Formation energies were checked only for 8 interstitial 3d metals in Si, and were 0.43 eV (16%) from measured ones on average, and mostly too low.", "formation_energies": "They are VASP's, all lowered by 0.01 eV, which is our DFT code's difference from it on single points at a charge of 0, each with its own elements. That is because VASP's PAW files here are lighter."}, "values": {"host_band_gap_in_HSE06_eV": 2.09, "stable_charges": [2, 0, -1, -2], "further_charges_may_be_stable": true, "transition_levels": [{"charges": "+2/0", "above_valence_band_eV": 0.91, "below_conduction_band_eV": 1.18}, {"charges": "0/-1", "above_valence_band_eV": 1.72, "below_conduction_band_eV": 0.37}, {"charges": "-1/-2", "above_valence_band_eV": 1.95, "below_conduction_band_eV": 0.14}], "formation_energy_with_fermi_level_at_valence_band_top_eV": {"+2": 1.53, "+1": 2.52, "0": 3.35, "-1": 5.07, "-2": 7.02, "-3": 9.86}, "formation_energy_with_fermi_level_in_mid_gap_eV": 3.35, "growth_for_these_energies": {"favours_the_defect": "most", "chemical_potentials_from_elements_at_0_K_eV": {"H": -0.71, "As": -1.25}, "in_equilibrium_with": ["elemental Al", "H₂ gas at 1000 K and 1 bar"]}, "unpaired_electrons": {"+2": 0, "0": 0, "-1": 1, "-2": 0}}, "bader_charges": {"method": "Bader's partition of r²SCAN's density in our DFT code, on VASP's structures and spins, in units of e. They are usually much smaller than formal charges.", "by_the_cell's_charge": {"+2": {"guest": -0.78, "atom_that_it_replaces": -2.11, "nearest_neighbours": [{"element": "Al", "count": 2, "mean_charge": 2.06, "in_the_perfect_crystal": 2.11}]}, "0": {"guest": -0.84, "atom_that_it_replaces": -2.11, "nearest_neighbours": [{"element": "Al", "count": 2, "mean_charge": 1.94, "in_the_perfect_crystal": 2.11}]}, "−1": {"guest": -0.87, "atom_that_it_replaces": -2.11, "nearest_neighbours": [{"element": "Al", "count": 2, "mean_charge": 1.87, "in_the_perfect_crystal": 2.11}]}, "−2": {"guest": -0.85, "atom_that_it_replaces": -2.11, "nearest_neighbours": [{"element": "Al", "count": 2, "mean_charge": 1.8, "in_the_perfect_crystal": 2.11}]}}}, "second_code": {"method": "Our DFT code repeated the stable states in r²SCAN as single points on VASP's structures and spins, with its own PAW files and its own energies of the elements. It then searched each for a lower electronic state, with the spin free and the atoms held. The structures, the band edges, any change in a larger supercell and any hydrogen-like estimate are taken from the first calculation, so those aren't checked.", "levels_above_valence_band": {"(+2/0)": {"VASP_eV": 0.91, "dft_eV": 0.91, "difference_as_percent_of_the_gap": 0.3}, "(0/−1)": {"VASP_eV": 1.72, "dft_eV": 1.72, "difference_as_percent_of_the_gap": 0.1}, "(−1/−2)": {"VASP_eV": 1.95, "dft_eV": 1.94, "difference_as_percent_of_the_gap": -0.3}}, "formation_energy_from_the_elements_in_mid_gap": {"VASP_eV": 3.9, "dft_eV": 3.89, "difference_as_percent": -0.3}, "search_by_charge": {"+2": "It found no state more than 0.05 eV lower.", "0": "It found no state more than 0.05 eV lower.", "−1": "It found no state more than 0.05 eV lower.", "−2": "It found no state more than 0.05 eV lower."}}, "g0w0": {"method": "Our DFT code ran G₀W₀ from r²SCAN, without spin–orbit coupling, on the host's own cell, with a k-mesh of 4×4×4, and on the defect's closed shells, with the supercell's 54 sites and one k-point. A closed shell's quasiparticle gives the level with the atoms held, and our own code corrects that for the cell's size, taking its charge as a point. VASP's energy of the relaxation that follows is added where an electron leaves, and subtracted where one arrives. A level that takes several electrons at once is the mean of its steps. These levels weren't converged in the cell's size or checked against measurements, and a d or f level can depend strongly on the functional from which G₀W₀ starts.", "host's_gap_eV": 2.4, "levels": {"(+2/0)": {"r²SCAN's_level_as_percent_of_HSE06's_gap": 43, "G₀W₀'s_level_above_its_valence_band_eV": 1.03, "as_percent_of_its_gap": 43, "steps": [{"from_charge": 2, "to_charge": 1, "G₀W₀'s_level_with_the_atoms_held_eV": 1.75, "doubt": "Relaxed from its copy nearest the initial structure, the final state lies 0.18 eV higher in this supercell, so the relaxation energy is unsure by at least that difference.", "change_in_a_larger_supercell_eV": 0.05}, {"from_charge": 0, "to_charge": 1, "G₀W₀'s_level_with_the_atoms_held_eV": 0.15, "r²SCAN's_relaxation_energy_eV": 0.73}]}, "(0/−1)": {"r²SCAN's_level_as_percent_of_HSE06's_gap": 82, "G₀W₀'s_level_above_its_valence_band_eV": 1.92, "as_percent_of_its_gap": 80, "steps": [{"from_charge": 0, "to_charge": -1, "G₀W₀'s_level_with_the_atoms_held_eV": 2.51, "r²SCAN's_relaxation_energy_eV": 0.4, "further_fall_to_the_orientation_as_found_eV": 0.19, "note": "That relaxation is to the final state as relaxed again from its copy nearest the initial structure. The further fall is probably an artefact of this supercell and its k-point. It enters the level as a relaxation does, since the larger supercell's change counts from the orientation as found."}]}, "(−1/−2)": {"r²SCAN's_level_as_percent_of_HSE06's_gap": 93, "G₀W₀'s_level_above_its_valence_band_eV": 2.08, "as_percent_of_its_gap": 87, "steps": [{"from_charge": -2, "to_charge": -1, "G₀W₀'s_level_with_the_atoms_held_eV": 1.71, "r²SCAN's_relaxation_energy_eV": 0.34, "further_fall_to_the_orientation_as_found_eV": 0.13, "note": "That relaxation is to the final state as relaxed again from its copy nearest the initial structure. The further fall is probably an artefact of this supercell and its k-point. It enters the level as a relaxation does, since the larger supercell's change counts from the orientation as found.", "change_in_a_larger_supercell_eV": -0.1}]}}}}, "HSE06": {"method": {"name": "HSE06 supercell at one k-point, with the atoms relaxed from where r²SCAN left them after a search in PBEsol, and corrected for its size, with r²SCAN's changes of energy in a larger supercell of 128 atoms", "program": "Our DFT code, after the semilocal runs in VASP 6.6.1, with our own scripts for the search, the relaxations and the size correction", "known_error": "As it's run here, against 18 measured levels of s and p elements on a site (13 in Si or Ge), this method was 0.08 eV off on average, or 9% of the gap (36% at worst), and mostly too high, where guessing mid-gap is 32% off. That passed our mark. The tests of the method as it's run here weren't blind: the calculation, and our rules for which values count, were refined after results on those cases had been seen, though nothing was fitted to them."}, "values": {"host_band_gap_eV": 2.09, "stable_charges": [2, 0, -1, -2], "transition_levels": [{"charges": "+2/0", "above_valence_band_eV": 0.9, "below_conduction_band_eV": 1.19}, {"charges": "0/-1", "above_valence_band_eV": 1.7, "below_conduction_band_eV": 0.39}, {"charges": "-1/-2", "above_valence_band_eV": 1.87, "below_conduction_band_eV": 0.22}]}}, "DD-RSH-CAM": {"method": {"name": "DD-RSH-CAM supercell at one k-point, with the atoms relaxed from where r²SCAN left them after a search in PBEsol, and corrected for its size, with r²SCAN's changes of energy in a larger supercell of 128 atoms", "program": "Our DFT code, after the semilocal runs in VASP 6.6.1, with our own scripts for the search, the relaxations and the size correction", "known_error": "As it's run here, against 16 measured levels of s and p elements on a site (13 in Si or Ge), this method was 0.10 eV off on average, or 10% of the gap (42% at worst), and mostly too high, where guessing mid-gap is 31% off. That passed our mark. It gave no value for 2 more. The tests of the method as it's run here weren't blind: the calculation, and our rules for which values count, were refined after results on those cases had been seen, though nothing was fitted to them."}, "values": {"host_band_gap_eV": 2.23, "stable_charges": [2, 0, -1, -2], "transition_levels": [{"charges": "+2/0", "above_valence_band_eV": 0.96, "below_conduction_band_eV": 1.28}, {"charges": "0/-1", "above_valence_band_eV": 1.78, "below_conduction_band_eV": 0.45}, {"charges": "-1/-2", "above_valence_band_eV": 1.97, "below_conduction_band_eV": 0.26}]}}}, "formation_energy_from_the_elements_in_mid_gap": {"about": "The guest comes from its element at 0 K, and any atom that it replaces returns to its own, so no compound limits their chemical potentials. The Fermi level is in the middle of HSE06's gap, and each method has its own lowest charge there. The elements have r²SCAN's structures and magnetic orders in each method, but for weak moments and moves worth under 0.05 eV, and any change that r²SCAN found in a larger supercell is added in each. Unless it's noted otherwise, the r²SCAN and rev-vdW-DF2 values are VASP's, shifted by our DFT code's difference from it on single points in r²SCAN. The HSE06 value comes from the same code and supercells as its levels, with no dispersion forces. The rev-vdW-DF2 value comes from single points in VASP on r²SCAN's structures and spins, at each charge within 0.5 eV of the lowest in r²SCAN. HSE06's and rev-vdW-DF2's formation energies haven't been checked against measurements.", "r²SCAN": {"program": "VASP, shifted towards our DFT code", "charge": 0, "energy_eV": 3.89}, "HSE06": {"program": "our DFT code", "charge": 0, "energy_eV": 3.87, "by_charge_with_fermi_level_at_valence_band_top_eV": {"+2": 2.07, "0": 3.87, "−1": 5.58, "−2": 7.45}}, "rev-vdW-DF2": {"program": "VASP, shifted towards our DFT code", "charge": 0, "energy_eV": 3.27}, "agreement": {"on_the_sign": "they agree", "spread_eV": 0.62, "spread_as_percent_of_the_mean_size": 17}}, "explaining_quantities": {"about": "These are for the first supercell, and the charges that came out stable, except those whose energy is only an estimate. Each functional relaxes from the last one's structure, and stops once it's predicted to gain under 8 meV more (16 in r²SCAN, after its first step), so distances may be a few hundredths of an Å off its own minimum, or still the last one's. One k-point can split bonds that should be equal, by as much as 6% for a soft centre in a narrow gap, and so a splitting of that size doesn't show a real distortion. A guest's move off its site may be false too. Orbitals are Kohn–Sham ones at the supercell's one k-point, which misses the band edges, and count from that functional's own valence-band top with no correction for the cell's charge, so they aren't transition levels. The nearest atoms needn't all be bonded.", "host_band_edges_on_r²SCAN's_structure_with_the_mean_potentials_aligned": {"r²SCAN": {"valence_band_top_eV": 0.0, "conduction_band_bottom_eV": 1.81}, "HSE06": {"valence_band_top_eV": -0.24, "conduction_band_bottom_eV": 1.85}}, "host_static_permittivity_in_r²SCAN_principal_values": [10.2, 10.2, 10.2], "r²SCAN": {"moments_and_shares": "within VASP's atomic spheres", "nearest_atoms_of_the_replaced_atom_Å": {"Al": [2.46, 2.46, 2.46, 2.46]}, "by_charge": {"+2": {"nearest_atoms_Å": {"Al": [1.94, 1.96], "As": [3.41, 3.41]}, "guest_off_its_site_Å": 0.94, "largest_move_of_a_host_atom_Å": 0.58, "the_cell's_moment_μB": 0, "highest_filled_orbital": {"eV": -0.23, "percent_on_the_guest": 0}, "lowest_empty_orbital": {"eV": 1.76, "percent_on_the_guest": 3}}, "0": {"nearest_atoms_Å": {"Al": [1.68, 1.98], "As": [3.09, 3.18]}, "guest_off_its_site_Å": 1.38, "largest_move_of_a_host_atom_Å": 0.41, "the_cell's_moment_μB": 0, "highest_filled_orbital": {"eV": 0.07, "percent_on_the_guest": 7}, "lowest_empty_orbital": {"eV": 1.89, "percent_on_the_guest": 1}}, "-1": {"nearest_atoms_Å": {"Al": [1.77, 1.85, 3.11, 3.12]}, "guest_off_its_site_Å": 1.32, "largest_move_of_a_host_atom_Å": 0.52, "the_cell's_moment_μB": 1, "moment_on_the_guest_μB": -0.01, "highest_filled_orbital": {"eV": 1.09, "percent_on_the_guest": 1}, "lowest_empty_orbital": {"eV": 1.94, "percent_on_the_guest": 1}}, "-2": {"nearest_atoms_Å": {"Al": [1.62, 1.93, 2.82, 2.98]}, "guest_off_its_site_Å": 1.1, "largest_move_of_a_host_atom_Å": 1.21, "the_cell's_moment_μB": 0, "highest_filled_orbital": {"eV": 1.01, "percent_on_the_guest": 0}, "lowest_empty_orbital": {"eV": 2.28, "percent_on_the_guest": 1}}}}, "HSE06": {"moments_and_shares": "Hirshfeld's and Voronoi's, in our DFT code", "nearest_atoms_of_the_replaced_atom_Å": {"Al": [2.46, 2.46, 2.46, 2.46]}, "by_charge": {"+2": {"nearest_atoms_Å": {"Al": [1.93, 1.95], "As": [3.42, 3.42]}, "guest_off_its_site_Å": 0.93, "the_cell's_moment_μB": 0, "highest_filled_orbital": {"eV": -0.29, "percent_on_the_guest": 0}, "lowest_empty_orbital": {"eV": 2.12, "percent_on_the_guest": 6}}, "0": {"nearest_atoms_Å": {"Al": [1.68, 1.99], "As": [3.11, 3.21]}, "guest_off_its_site_Å": 1.36, "largest_move_of_a_host_atom_Å": 0.4, "the_cell's_moment_μB": 0, "highest_filled_orbital": {"eV": 0.06, "percent_on_the_guest": 9}, "lowest_empty_orbital": {"eV": 2.22, "percent_on_the_guest": 8}}, "-1": {"nearest_atoms_Å": {"Al": [1.77, 1.85, 3.06, 3.06]}, "guest_off_its_site_Å": 1.26, "largest_move_of_a_host_atom_Å": 0.53, "the_cell's_moment_μB": 1, "moment_on_the_guest_μB": 0.04, "highest_filled_orbital": {"eV": 1.16, "percent_on_the_guest": 10}, "lowest_empty_orbital": {"eV": 2.17, "percent_on_the_guest": 9}}, "-2": {"nearest_atoms_Å": {"Al": [1.62, 1.92, 2.83, 2.95]}, "guest_off_its_site_Å": 1.09, "largest_move_of_a_host_atom_Å": 1.22, "the_cell's_moment_μB": 0, "highest_filled_orbital": {"eV": 0.95, "percent_on_the_guest": 5}, "lowest_empty_orbital": {"eV": 2.59, "percent_on_the_guest": 5}}}}, "DD-RSH-CAM": {"moments_and_shares": "Hirshfeld's and Voronoi's, in our DFT code", "nearest_atoms_of_the_replaced_atom_Å": {"Al": [2.46, 2.46, 2.46, 2.46]}, "by_charge": {"+2": {"nearest_atoms_Å": {"Al": [1.92, 1.94], "As": [3.41, 3.42]}, "guest_off_its_site_Å": 0.93, "largest_move_of_a_host_atom_Å": 0.6, "the_cell's_moment_μB": 0, "highest_filled_orbital": {"eV": -0.29, "percent_on_the_guest": 0}, "lowest_empty_orbital": {"eV": 2.25, "percent_on_the_guest": 6}}, "0": {"nearest_atoms_Å": {"Al": [1.68, 1.98], "As": [3.12, 3.21]}, "guest_off_its_site_Å": 1.35, "largest_move_of_a_host_atom_Å": 0.4, "the_cell's_moment_μB": 0, "highest_filled_orbital": {"eV": 0.06, "percent_on_the_guest": 9}, "lowest_empty_orbital": {"eV": 2.37, "percent_on_the_guest": 8}}, "-1": {"nearest_atoms_Å": {"Al": [1.77, 1.84, 3.06, 3.06]}, "guest_off_its_site_Å": 1.26, "largest_move_of_a_host_atom_Å": 0.53, "the_cell's_moment_μB": 1, "moment_on_the_guest_μB": 0.04, "highest_filled_orbital": {"eV": 1.16, "percent_on_the_guest": 10}, "lowest_empty_orbital": {"eV": 2.31, "percent_on_the_guest": 9}}, "-2": {"nearest_atoms_Å": {"Al": [1.61, 1.91, 2.82, 2.93]}, "guest_off_its_site_Å": 1.08, "largest_move_of_a_host_atom_Å": 1.22, "the_cell's_moment_μB": 0, "highest_filled_orbital": {"eV": 0.96, "percent_on_the_guest": 6}, "lowest_empty_orbital": {"eV": 2.73, "percent_on_the_guest": 5}}}}}, "structure": {"host": {"relaxed_in": "r²SCAN", "relaxed_by": "our DFT code", "cell": {"a": 5.679}, "sites": [["Al", "4a", 0, 0, 0], ["As", "4c", 0.25, 0.25, 0.25]], "starting_structure": "a measured one from the Crystallography Open Database"}, "defect_in_r²SCAN": {"supercell_vectors_Å": [[-8.518, 0.0, 8.518], [0.0, 8.518, 8.518], [-8.518, 8.518, 0.0]], "the_16_nearest_atoms_from_the_guest_by_charge_Å": {"+2": [["Al", 1.3, 0.59, -1.3], ["Al", -1.32, 0.59, 1.32], ["As", -0.06, 1.92, -2.82], ["As", 2.82, 1.91, 0.07], ["As", -2.83, 1.92, -0.05], ["As", 0.05, 1.91, 2.83], ["Al", -1.74, -2.7, -1.73], ["Al", 1.75, -2.71, 1.76], ["Al", -1.45, 3.4, -1.44], ["Al", 1.44, 3.4, 1.46], ["As", 2.74, -0.91, -2.73], ["As", -2.74, -0.91, 2.75], ["As", -2.85, -0.91, -2.85], ["As", 2.85, -0.91, 2.86], ["Al", -1.41, 0.49, -4.28], ["Al", -4.29, 0.48, -1.4]], "0": [["Al", 1.1, -1.21, 0.37], ["Al", -1.51, 1.29, -0.09], ["As", 2.62, 0.18, 1.64], ["As", -0.33, -2.74, 1.59], ["As", -0.31, 2.91, 1.46], ["Al", -1.63, -0.94, -2.71], ["Al", 0.9, 1.49, -2.82], ["As", -3.1, 0.1, 1.45], ["Al", 1.12, 1.59, 2.97], ["Al", -1.76, -1.3, 2.98], ["As", 2.44, -2.59, -1.25], ["As", 2.43, 2.9, -1.37], ["Al", 3.91, 1.57, 0.09], ["As", -3.09, -2.6, -1.37], ["As", -0.32, 0.15, 4.36], ["Al", -1.74, -4.07, 0.08]], "-1": [["Al", -1.24, -0.2, -1.25], ["Al", 1.3, -0.09, 1.31], ["Al", 1.1, 2.74, -0.99], ["Al", -1.0, 2.74, 1.12], ["As", -2.81, -1.59, 0.06], ["As", 0.06, -1.6, -2.81], ["As", 2.87, -1.56, 0.05], ["As", 0.04, -1.56, 2.88], ["Al", 1.49, -3.0, -1.38], ["Al", -1.39, -3.0, 1.5], ["As", -2.71, 1.24, -2.7], ["As", 2.73, 1.37, -2.63], ["As", -2.65, 1.37, 2.74], ["As", 2.83, 1.24, 2.84], ["As", 0.05, -4.39, 0.05], ["Al", 1.46, -0.1, -4.15]], "-2": [["Al", -0.69, -1.16, -0.9], ["Al", 0.39, 1.26, 1.4], ["Al", 2.04, 1.88, -0.54], ["Al", 2.0, -0.86, 2.03], ["As", -2.04, 0.29, -2.32], ["As", -1.99, -2.56, 0.61], ["As", 0.83, -2.57, -2.25], ["As", -1.78, 2.96, 0.67], ["As", -1.84, 0.33, 3.34], ["Al", -3.33, 1.74, -0.79], ["As", 0.87, 3.19, -2.27], ["Al", -0.55, 1.73, -3.65], ["Al", -3.35, -1.1, 2.09], ["As", 3.58, 0.39, -2.09], ["Al", 2.28, -1.09, -3.58], ["As", 0.86, -2.55, 3.48]]}}}, "notes": {"on all the methods": ["Charges from +2 to −4 were calculated, in a supercell of 54 atoms whose images lie 12.0 Å apart. There, at one mean-value k-point, away from Γ, VASP relaxed 102 defect structures with PBEsol, and then, with r²SCAN, the best at each charge that the defect held. A relaxation stops, often at its first step in the second functional, once it is predicted to gain under 4 meV more in the first or 8 meV in the second (16 after its first step), and that gain is counted. One that runs out of steps may have up to 50 meV left. The size correction (after Kumagai and Oba) uses a static permittivity of 10.3. Of the structures in PBEsol, 60 began from random distortions, at charges of +2, +1, 0, −1 and −2. Where PBEsol left other forms near the best there, the lowest few were relaxed in r²SCAN too. Last, twelve in PBEsol began from the best structure of a nearby charge. That stage, with its finds carried to nearby charges, lowered the first supercell's own state by 0.07 eV at −2. Since the first supercell's size can decide between close structures, six more of them, at charges of +2 and 0, were relaxed in r²SCAN in a larger one too. No clearly lower state came of that.", "That near the conduction-band bottom, and at so high a charge, (−1/−2) may not lie in the gap at all, given the error of the correction for the cell's size.", "Only the nearest neighbours are listed, so longer bonds may be left out.", "Every value leaves out spin–orbit coupling, which in r²SCAN narrows the host's gap by 0.09 eV (5%).", "The host was relaxed with its symmetry kept. On a coarser k-mesh that both codes took, VASP's gap with the supercell's PAW files differs from our DFT code's in HSE06 by +0.011 eV (+0.5%), and in DD-RSH-CAM by +0.055 eV (+2.5%). The conduction-band bottom is set by our DFT code's gap, so depths below it from VASP's cells would change by as much against VASP's own.", "DD-RSH-CAM's share of exact exchange comes from the electronic permittivity in r²SCAN, and wasn't made self-consistent. Fitted to the screening in the random-phase approximation on r²SCAN's bands, its inverse range is 1.19 Å⁻¹.", "The search can still miss a lower structure. In 91 settled defects of a random sample, twelve further random starting structures at each charge that they held lowered the least energy at some Fermi level by over 0.1 eV in 11, in r²SCAN's first supercell. The median of those falls was 0.4 eV (17% of the gap), and the largest 1.9 eV. Counting unstable charges too, 27 of 424 states fell by over 0.1 eV. This record's values include no such further random structures.", "At a charge of −2, the stage with random starts replaced the search's earlier state, for a gain of under 0.5 eV. That earlier state didn't go on to any larger supercell or hybrid, where it could be the lower. ", "To scale any error here, 0.1 eV is 4.8% of this crystal's gap in HSE06. The tests and other runs of ours that the methods' notes cite mostly used earlier builds of the programs."], "on r²SCAN": ["Aligned by the mean electrostatic potential, HSE06's valence-band top lies 0.24 eV below r²SCAN's, and its conduction-band bottom 0.05 eV above r²SCAN's, whose gap is 1.81 eV with the supercell's settings. Unless it is said below, a deep level stays put while those edges move, so its depth changes by that edge's shift.", "With r²SCAN, VASP also relaxed the states that are stable or nearly so in a larger supercell, of 128 atoms whose images lie 16.1 Å apart, and corrected them likewise. That changed their energies by +0.03 eV at +2, +0.08 eV at +1, +0.07 eV at 0, +0.08 eV at −1 and −0.03 eV at −2. The results include those changes, while the structures and the relaxation that follows a capture are the first cell's. Any other charge takes the change of the nearest one that was repeated. Counting from the valence-band top, the first cell alone gave (+2/0) at 0.88 eV; (0/−1) at 1.72 eV; (−1/−2) at 2.05 eV. A still larger cell might move (−1/−2) by up to as much again, either way.", "The level (+2/0) takes more than one electron at once, but there the charge +1 lies 0.08 eV higher, so near that a negative U isn't shown.", "At a charge of +2, it has 2 Al at 1.94 to 1.96 Å, where As had 4 Al at 2.46 Å (of which 2 Al are now 3.66 Å away), and lies 0.9 Å off the site. At a charge of 0, it has 2 Al at 1.68 to 1.98 Å, where As had 4 Al at 2.46 Å (of which 2 Al are now 3.31 Å away), and lies 1.4 Å off the site. At a charge of −1, with one unpaired electron and 54% of the atoms' spin on two Al, it has 2 Al at 1.77 to 1.85 Å, where As had 4 Al at 2.46 Å (of which 2 Al are now 3.12 Å away), and lies 1.3 Å off the site. At a charge of −2, it has 2 Al at 1.62 to 1.93 Å, where As had 4 Al at 2.46 Å (of which 2 Al are now 2.82 to 2.98 Å away), and lies 1.1 Å off the site, and one Al atom has moved 1.2 Å towards the defect's site.", "At a charge of +2 the defect can capture an electron from the conduction-band bottom, which frees 1.11 eV. Its luminescence isn't settled, since in one parabola the forces would account for under half of the relaxation within the cell (as where a bond forms or breaks, or more rarely where one k-point sets the two states' unlike orientations apart in energy). The atoms then move, by 3.2 amu^½ Å in mass-weighted distance. Any error in HSE06's gap passes into these energies. The two charges' structures weren't found in matching places and orientations, and copies that are alike in the crystal can differ in energy in this supercell at its one k-point. So the final state was relaxed again from its copy nearest the initial structure, and ended 0.18 eV higher. This capture is at the level (+2/+1), 0.98 eV above the valence-band top and 1.11 eV below the conduction-band bottom. That isn't among the levels above, since the state at a charge of +1 misses being stable by 0.08 eV where it comes nearest. In that state, with one unpaired electron and 31% of the atoms' spin on one Al, it has 2 Al at 1.79 to 1.98 Å, where As had 4 Al at 2.46 Å (of which 2 Al are now 3.40 to 3.51 Å away), and lies 1.1 Å off the site.", "With the Fermi level at the valence-band top, the formation energy is 12.65 eV at a charge of −4. By these runs that charge is never stable, and in a larger cell the defect may not keep it.", "H₂ is taken as no richer than at 1000 K and 1 bar, and all else is at 0 K.", "The size correction reaches 1.9 eV in the first supercell, so the energy at a charge of −3 is less sure. The charge −1 is stable by only 0.12 eV, which is within this method's error, so it may not be stable at all.", "The chemical potentials rest on energies at 0 K in r²SCAN, by our DFT code, of the elements, the host and any competing phases, each relaxed within its symmetry and searched for lower magnetic states in small cells. Those phases were picked from lists of known and predicted crystals by earlier calculations and learned potentials' estimates, so one may have been missed. Unmeasured cells that seem to be only the host with a little of the guest weren't counted."], "on HSE06": ["Our DFT code then relaxed the perfect cell and seven of the defect's structures in HSE06, on the same lattice. The perfect cell's atoms hardly moved. The valence-band top is the perfect cell's highest level, moved by HSE06's step from its k-point to the true top, and the gap of 2.1 eV is HSE06's by our DFT code.", "At each structure's end our DFT code searched for a lower electronic state, with the net spin free. The atoms were held in that search, so it can miss a state that is lower only once they have moved. For the states that count it found none more than 0.03 eV lower.", "With r²SCAN, VASP also relaxed the states that are stable or nearly so in a larger supercell, of 128 atoms whose images lie 16.1 Å apart, and corrected them likewise. That changed their energies by +0.03 eV at +2, +0.08 eV at +1, +0.07 eV at 0, +0.08 eV at −1 and −0.03 eV at −2. HSE06 wasn't run in that cell, and its energies at those charges are given the same changes. A still larger cell might move a level by up to as much again, either way. Any other charge takes the change of the nearest one that was repeated.", "As the Fermi level rises through the gap, the defect's charge goes from +2 to 0, then −1, then −2. (+2/0) lies 0.90 eV above the valence-band top and 1.19 eV below the conduction-band bottom. It takes more than one electron at once (negative U), and there the charge +1 lies 0.15 eV higher. (0/−1) lies 1.70 eV above the valence-band top and 0.39 eV below the conduction-band bottom. (−1/−2) lies 1.87 eV above the valence-band top and 0.22 eV below the conduction-band bottom.", "Counting from the valence-band top, the study from r²SCAN's energies, in the same gap, has (+2/0) at 0.91 eV; (0/−1) at 1.72 eV; (−1/−2) at 1.95 eV.", "At a charge of +2, it has 2 Al at 1.94 Å, where As had 4 Al at 2.46 Å (of which 2 Al are now 3.68 Å away), and lies 0.9 Å off the site. At a charge of 0, it has 2 Al at 1.68 to 1.99 Å, where As had 4 Al at 2.46 Å (of which 2 Al are now 3.27 Å away), and lies 1.4 Å off the site. At a charge of −1, with one unpaired electron and 42% of the atoms' spin on two Al, it has 2 Al at 1.77 to 1.85 Å, where As had 4 Al at 2.46 Å (of which 2 Al are now 3.06 Å away), and lies 1.3 Å off the site. At a charge of −2, it has 2 Al at 1.62 to 1.92 Å, where As had 4 Al at 2.46 Å (of which 2 Al are now 2.83 to 2.95 Å away), and lies 1.1 Å off the site, and one Al atom has moved 1.2 Å towards the defect's site.", "The defect's own relaxation in HSE06 gained 0.00 eV at +2, 0.00 eV at +1, 0.01 eV at 0, 0.01 eV at −1, 0.01 eV at −2, 0.02 eV at −3 and 0.00 eV at −4.", "The following capture's numbers are only for information, and aren't settled, since one of its two states isn't counted as stable. At a charge of +1 the defect can capture a hole from the valence-band top, which frees 1.05 eV. The atoms then move, by 3.5 amu^½ Å in mass-weighted distance, and give 0.71 eV to phonons, so the emission peaks at 0.33 eV. Of that relaxation, 0.08 eV is the correction for the cell's size, mostly for the ions' polarisation beyond it. The motion and its forces are only those within the cell. By the forces that set off that motion, the phonons' mean energy is 51 meV, and so the Huang–Rhys factor is 14. That makes the band 0.45 eV wide at half its height in the cold, and 0.52 eV at 300 K. The two states' parabolas cross 0.04 eV up, which is the classical barrier to capture without light. Any error in HSE06's gap passes into these energies. The two charges' structures weren't found in matching places and orientations, and copies that are alike in the crystal can differ in energy in this supercell at its one k-point. So the final state was relaxed again from its copy nearest the initial structure, and ended 0.06 eV higher. The forces lead towards that copy, so the relaxation and distance above are to it. This capture is at the level (+2/+1), 1.05 eV above the valence-band top and 1.04 eV below the conduction-band bottom. That isn't among the levels above, since the state at a charge of +1 misses being stable by 0.15 eV where it comes nearest. In that state, with one unpaired electron and 44% of the atoms' spin on two Al, it has 2 Al at 1.77 to 1.98 Å, where As had 4 Al at 2.46 Å (of which 2 Al are now 3.35 to 3.50 Å away), and lies 1.1 Å off the site.", "The charge −1 is stable by only 0.09 eV, which is within this method's error, so it may not be stable at all."], "on DD-RSH-CAM": ["Our DFT code then relaxed the perfect cell and seven of the defect's structures in DD-RSH-CAM, on the same lattice. The perfect cell's atoms hardly moved. The valence-band top is the perfect cell's highest level, moved by DD-RSH-CAM's step from its k-point to the true top, and the gap of 2.2 eV is DD-RSH-CAM's by our DFT code. DD-RSH-CAM's share of exact exchange falls from 100% at short range to 12% at long range, which is the inverse of the crystal's electronic permittivity, and is half way between at 0.4 Å.", "At each structure's end our DFT code searched for a lower electronic state, with the net spin free. The atoms were held in that search, so it can miss a state that is lower only once they have moved. For the states that count it found none more than 0.03 eV lower.", "With r²SCAN, VASP also relaxed the states that are stable or nearly so in a larger supercell, of 128 atoms whose images lie 16.1 Å apart, and corrected them likewise. That changed their energies by +0.03 eV at +2, +0.08 eV at +1, +0.07 eV at 0, +0.08 eV at −1 and −0.03 eV at −2. DD-RSH-CAM wasn't run in that cell, and its energies at those charges are given the same changes. A still larger cell might move a level by up to as much again, either way. Any other charge takes the change of the nearest one that was repeated.", "As the Fermi level rises through the gap, the defect's charge goes from +2 to 0, then −1, then −2. (+2/0) lies 0.96 eV above the valence-band top and 1.28 eV below the conduction-band bottom. It takes more than one electron at once (negative U), and there the charge +1 lies 0.14 eV higher. (0/−1) lies 1.78 eV above the valence-band top and 0.45 eV below the conduction-band bottom. (−1/−2) lies 1.97 eV above the valence-band top and 0.26 eV below the conduction-band bottom.", "Counting from the valence-band top, the study from r²SCAN's energies, in HSE06's gap of 2.1 eV, has (+2/0) at 0.91 eV; (0/−1) at 1.72 eV; (−1/−2) at 1.95 eV. That puts (+2/0) 1.18 eV, (0/−1) 0.37 eV and (−1/−2) 0.14 eV below HSE06's conduction-band bottom.", "At a charge of +2, it has 2 Al at 1.93 Å, where As had 4 Al at 2.46 Å (of which 2 Al are now 3.67 Å away), and lies 0.9 Å off the site. At a charge of 0, it has 2 Al at 1.68 to 1.98 Å, where As had 4 Al at 2.46 Å (of which 2 Al are now 3.27 Å away), and lies 1.4 Å off the site. At a charge of −1, with one unpaired electron and 41% of the atoms' spin on two Al, it has 2 Al at 1.77 to 1.84 Å, where As had 4 Al at 2.46 Å (of which 2 Al are now 3.06 Å away), and lies 1.3 Å off the site. At a charge of −2, it has 2 Al at 1.61 to 1.91 Å, where As had 4 Al at 2.46 Å (of which 2 Al are now 2.82 to 2.93 Å away), and lies 1.1 Å off the site, and one Al atom has moved 1.2 Å towards the defect's site.", "The defect's own relaxation in DD-RSH-CAM gained 0.01 eV at +2, 0.00 eV at +1, 0.01 eV at 0, 0.02 eV at −1, 0.01 eV at −2, 0.02 eV at −3 and 0.01 eV at −4.", "The following capture's numbers are only for information, and aren't settled, since one of its two states isn't counted as stable. At a charge of +2 the defect can capture an electron from the conduction-band bottom, which frees 1.13 eV. Its luminescence isn't settled, since in one parabola the forces would account for under half of the relaxation within the cell (as where a bond forms or breaks, or more rarely where one k-point sets the two states' unlike orientations apart in energy), so these numbers are only for information. The atoms then move, by 3.5 amu^½ Å in mass-weighted distance, and give 0.57 eV to phonons, so the emission peaks at 0.57 eV. Of that relaxation, 0.04 eV is the correction for the cell's size, mostly for the ions' polarisation beyond it. The motion and its forces are only those within the cell. By the forces that set off that motion, the phonons' mean energy is 21 meV, and so the Huang–Rhys factor is 28. That makes the band 0.25 eV wide at half its height in the cold, and 0.41 eV at 300 K. The two states' parabolas cross 0.14 eV up, which is the classical barrier to capture without light. Any error in DD-RSH-CAM's gap passes into these energies. The two charges' structures weren't found in matching places and orientations, and copies that are alike in the crystal can differ in energy in this supercell at its one k-point. So the final state was relaxed again from its copy nearest the initial structure, and ended 0.19 eV higher. The relaxation above is to the state as first found, and is unsure by at least that difference, which is 33% of it. This capture is at the level (+2/+1), 1.10 eV above the valence-band top and 1.13 eV below the conduction-band bottom. That isn't among the levels above, since the state at a charge of +1 misses being stable by 0.14 eV where it comes nearest. In that state, with one unpaired electron and 43% of the atoms' spin on two Al, it has 2 Al at 1.76 to 1.96 Å, where As had 4 Al at 2.46 Å (of which 2 Al are now 3.35 to 3.49 Å away), and lies 1.1 Å off the site.", "The charge −1 is stable by only 0.09 eV, which is within this method's error, so it may not be stable at all."]}, "run_times": ["HSE06 single point, with a search for lower states, in our DFT code, 2 runs (54 atoms): 98 to 495 s each on 8 vCPUs (AMD EPYC).", "HSE06 relaxation, with a search for lower states, in our DFT code, 9 runs (54 atoms): 156 to 2,629 s each on 8 vCPUs (AMD EPYC, Intel Xeon).", "HSE06 band edges of the host in our DFT code (2 atoms): 24 s on 16 vCPUs (Intel Xeon).", "DD-RSH-CAM single point, with a search for lower states, in our DFT code, 2 runs (54 atoms): 322 to 611 s each on 8 vCPUs (AMD EPYC, Intel Xeon).", "DD-RSH-CAM relaxation, with a search for lower states, in our DFT code, 9 runs (54 atoms): 162 to 2,318 s each on 8 vCPUs (AMD EPYC, Intel Xeon).", "DD-RSH-CAM band edges of the host in our DFT code (2 atoms): 10 s on 16 vCPUs (AMD EPYC).", "HSE06 single point of a reference in our DFT code, 2 runs (2 atoms): 5 to 65 s each on 8 vCPUs (AMD EPYC).", "r²SCAN single point, with a search for lower states, in our DFT code, 5 runs (54 atoms): 43 to 97 s each on 8 vCPUs (AMD EPYC, Intel Xeon).", "r²SCAN single point of a reference in our DFT code, 2 runs (2 atoms): 4 to 7 s each on 8 vCPUs (AMD EPYC).", "G₀W₀ of the host in our DFT code (2 atoms): 13 s on 16 vCPUs (Intel Xeon).", "G₀W₀ of a doped supercell in our DFT code, 3 runs (54 atoms): 88 to 106 s each on 16 vCPUs (Intel Xeon)."]}